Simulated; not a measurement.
{"formula": "Ni2CuSn", "space_group": "Pmmn", "property": "optical response and colour of a metal", "method": {"name": "r²SCAN", "program": "dft", "known_error": "In our tests on 21 metals, its reflectance near 633 nm missed the measured one by 4 percentage points in the median, but by 19 to 28 in copper, TiN and AuAl₂, and in an earlier test by 38 in VN."}, "notes": ["The spectrum is that of independent particles, without local fields or spin–orbit coupling. The free electrons' damping isn't calculated, but taken as 0.1 eV. The transitions between bands are smeared by 0.1 eV, and their lifetimes, which would smooth peaks and dips, are left out.", "A reflectance is a flat surface's at normal incidence, and the colour is that of its mirror reflection in daylight. They and ε are means over polarisations. The film is free-standing and has that mean ε, and the sunlight is AM1.5G. The sphere is far smaller than the wavelength, and a value for a range is a mean over photon energy.", "r²SCAN puts the filled d bands of Cu too high, so any transitions from them begin too low, in a true metal by some tenths of an eV.", "The lowest plasmon is taken as the first energy at which ε₁ rises through zero with an ε₂ under 2, or under 5 if that zero is sharp. The strongest peak of energy loss can lie far higher. Over 8 eV ε₁ often grazes zero, so the plasmon can be many eV wide, and another zero could have counted. Its energy hasn't been tested against measurement."], "values": {"unscreened_plasma_energy_of_free_electrons_eV": 6.24, "least_unscreened_plasma_energy_over_polarisations_eV": 5.02, "polarisation_of_plasmon_and_onset": "along a", "lowest_plasmon_eV": 15.04, "interband_onset_eV": null, "reflectance_percent": {"450 nm": 43, "550 nm": 49, "633 nm": 52, "650 nm": 53}, "permittivity_at_633_nm": {"ε1": -3.3, "ε2": 13}, "interband_ε2": {"0.5 eV": 33, "0.75 eV": 13, "1 eV": 13, "1.25 eV": 15, "1.5 eV": 14, "2 eV": 13, "3 eV": 9.5, "5 eV": 8.4}, "plasmonic_quality_−ε1/ε2_at_633_nm": 0.25, "colour_CIELAB": {"L*": 75, "a*": 0, "b*": 6, "C*": 6}, "sunlight_absorbed_by_an_opaque_piece_percent": 40, "daylight_through_a_10_nm_film_percent": 35, "width_of_hyperbolic_range_eV": 0.0, "absorption_of_a_small_sphere_in_water_um2_per_um3": {"400 to 700 nm": 22, "700 to 1350 nm": 7.2}, "mean_interband_ε2_from_800_to_2500_nm": 16}, "structure": {"origin_choice": 2, "cell": {"a": 4.291, "b": 5.427, "c": 4.438}, "sites": [["Ni", "4e", 0.25, 0.5004, 0.1896], ["Cu", "2a", 0.25, 0.25, 0.7088], ["Sn", "2b", 0.25, 0.75, 0.6937]], "relaxed_in": "r²SCAN", "starting_structure": "a calculated one from the Alexandria database"}, "ground_state": {"method": "r²SCAN", "program": "dft", "energy_above_hull_meV_per_atom": 32, "magnetic_order": "none"}, "notes_on_the_results": {"notes": ["The free electrons' plasma energy is 6.24 eV (7.0 along a, 5.0 along b and 6.5 along c). The plasmon is given for light polarised along a, where the crystal conducts best. That polarisation's ε₁ first rises through zero at 2.67 eV, but with an ε₂ of 9.6 that is too damped to count as a plasmon. The lowest zero that is sharp, or has little loss, is the plasmon at 15.04 eV.", "Up to 8 eV, the mean ε₂ of the transitions between bands has a local peak of 11 at 5.4 eV. For light polarised along a, the ε₂ of the transitions between bands is already over 1 at 0.3 eV, the lowest energy that is looked at, so no onset is given. A clear window, in which it stays under 1 just above the plasmon, is looked for only where the plasmon lies under 5 eV.", "At 633 nm, by axis, ε is −4.5 + 10i along a, 1.0 + 11i along b and −6.4 + 19i along c. Depending on the polarisation, it reflects 54% along a, 41% along b and 60% along c, a contrast of 19 points.", "The absorption of a small sphere of it in water has no strong, clear peak between 0.5 and 5 eV. The sphere's plasmon needs ε₁ near −3.5 and a small ε₂.", "From 1.90 eV to 2.98 eV, ε₁ is negative for one polarisation and positive for another, and that is the widest of several such stretches. But to count as hyperbolic it has to be larger in size than ε₂ in both, and no such range is 0.05 eV wide. Within that stretch it comes nearest at 2.40 eV, where ε is −1.3 + 9.7i along a, 4.5 + 12i along b and −5.7 + 11i along c."]}, "run_times": {"this_property": ["r²SCAN single point with independent-particle optics (8 atoms, 588 k-points, 294-point k-mesh for the optics, 126 bands, k·p interpolation between the k-points): 1.9 min on 4 vCPUs (AMD EPYC)."]}}